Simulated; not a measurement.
{"formula": "PbWO4", "space_group": "I4_1/a", "property": "the elastic constants, and the bulk, shear and Young's moduli", "method": {"name": "small strains, starting from the crystal as relaxed in BLYP", "program": "our DFT code", "run_in": "BLYP", "as_run": ["Our DFT code strained the relaxed crystal, in BLYP."], "in_general": "The cell is strained slightly along each independent direction, its atoms are relaxed, and the elastic constants are read from the stresses, in the ground state's own method and magnetic order. The moduli are Hill's means for a dense polycrystal at 0 K. They say how a perfect crystal gives at first, and nothing of when it yields or breaks. Our DFT code, VASP or ABINIT gives the forces and stresses, and our own scripts fit the constants to them. Outside our DFT code they also relax the atoms, and they correct VASP's stress for its cutoff."}, "notes": ["Our DFT code strained the relaxed crystal, in BLYP."], "structure": {"origin_choice": 2, "cell": {"a": 5.607, "c": 12.478}, "sites": [["Pb", "4a", 0, 0.25, 0.125], ["W", "4b", 0, 0.25, 0.625], ["O", "16f", 0.1346, 0.0169, 0.705]], "relaxed_in": "BLYP", "starting_structure": "a measured one from the Crystallography Open Database"}, "values": {"bulk_modulus_in_GPa": 60, "shear_modulus_in_GPa": 21, "Young's_modulus_in_GPa": 57}, "notes_on_the_results": {"notes": ["Elastic constants in GPa (atoms relaxed under strains of about 1%, x along a and y in the plane of a and b): C₁₁ = 91.5, C₁₂ = 52.4, C₁₃ = 45.0, C₃₃ = 79.0, C₄₄ = 20.1, C₆₆ = 29.2, C₁₆ = −7.9.", "A polycrystal, by Hill's mean: bulk modulus 60.4 GPa, shear modulus 21.1 GPa, Young's modulus 56.8 GPa, Poisson's ratio 0.34."]}, "run_times": {"this_calculation": ["Our DFT code, BLYP relaxation in a fixed cell for the elastic constants, 4 runs (12 atoms, 5×5×5 k-mesh): from 9 s to 83 s (both of those: 6 steps) on 16 vCPUs, summing to 2.2 min.", "Our DFT code, BLYP relaxation in a fixed cell for the elastic constants (12 atoms, 5×5×5 k-mesh, 1 step): 4 s on 4 vCPUs (Intel Xeon).", "Together these used 36 vCPU-minutes."]}}